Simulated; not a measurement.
{"formula": "Sc4AgAl", "space_group": "C2/m", "property": "electric field gradients and quadrupole couplings", "method": {"name": "r²SCAN", "program": "dft", "known_error": "In our tests on 74 crystals, none a known magnet or with a U, 83 quadrupole couplings lay typically 10% from the measured ones, but small ones can be far off, and in four salts with nearly degenerate d orbitals Fe's Mössbauer splittings were mostly 1.6 to 3 times too large."}, "notes": ["The gradients are for atoms at rest. Vzz is the tensor's principal value of largest size. A coupling is the size of eQVzz/h, for the isotope's tabulated quadrupole moment Q (Stone, IAEA, INDC(NDS)-0833, 2021). A site's number counts its element's sites in the structure's order.", "The gradients are those of the magnetic state, whose order, uneven filling of the orbitals or slight distortion can give a site a gradient or an asymmetry that the structure's symmetry forbids. Where it makes a site's atoms differ, the largest is given. An NQR line leaves out the hyperfine field of that order, which would split it.", "The remaining notes are on the crystal's structure and ground state.", "r²SCAN can give a metal moments that are too large, or that the real one lacks, and can choose the wrong order."], "caution": "Some of these results are doubtful; see the notes after them.", "values": {"sites": {"Sc1": {"Vzz_1e21_V_per_m2": -0.32, "asymmetry": 1.0, "isotope": "45Sc", "quadrupole_coupling_size_MHz": 1.69, "highest_NQR_line_MHz": 0.323}, "Sc2": {"Vzz_1e21_V_per_m2": 0.59, "asymmetry": 0.27, "isotope": "45Sc", "quadrupole_coupling_size_MHz": 3.14, "highest_NQR_line_MHz": 0.668}, "Ag": {"Vzz_1e21_V_per_m2": 4.05, "asymmetry": 0.71}, "Al": {"Vzz_1e21_V_per_m2": 0.55, "asymmetry": 0.98, "isotope": "27Al", "quadrupole_coupling_size_MHz": 1.93, "highest_NQR_line_MHz": 0.513}}}, "structure": {"cell": {"a": 11.771, "b": 3.37, "c": 6.797, "beta": 106.74}, "sites": [["Sc", "4i", 0.3453, 0, 0.6725], ["Sc", "4i", 0.3467, 0, 0.1738], ["Ag", "2a", 0, 0, 0], ["Al", "2c", 0, 0, 0.5]], "relaxed_in": "r²SCAN", "starting_structure": "a calculated one from the Alexandria database"}, "ground_state": {"method": "r²SCAN", "program": "dft", "energy_above_hull_meV_per_atom": 52, "magnetic_order": "ferromagnetic", "kind_of_order_is_decided_in_this_method": false}, "notes_on_the_results": {"notes": ["By Löwdin's projections, Al's p orbital along the axis of Vzz holds 0.83 electrons, and the two across it 1.00 each on average. These counts move charge from anions to cations, so they compare only between sites with like neighbours, and to about 0.03 electron. In our tests an imbalance of under 0.2 electron followed the gradient poorly.", "At Sc1, Sc2 and Ag, a coarser mesh of k-points may change the gradient by up to a quarter, or by 0.04 × 10²¹ V/m² where it is small.", "Where the asymmetry is near 1, Vzz's sign and axis say little.", "The remaining notes are on the crystal's structure and ground state.", "The magnetic order is undecided, since the lowest states are too close to rank with confidence."]}, "run_times": {"this_property": ["r²SCAN single point with electric field gradients, 2 runs (6 atoms, spin-polarised): 51 s (1,600 k-points) and 2.0 min (3,456 k-points) on 16 vCPUs (AMD EPYC).", "r²SCAN single point (6 atoms, 864 k-points, spin-polarised): 43 s on 16 vCPUs (AMD EPYC).", "Together these used 57 vCPU-minutes."]}}